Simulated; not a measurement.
{"conductor": "Ag (fcc)", "boundary": "Σ11 (441)/(-2-25)[1-10] asymmetric tilt boundary", "disorientation_deg": 50.5, "series": ["The resistance of grain boundaries in Ag (fcc): the misorientation of the (113) twin, on other planes through [1-10]", "The resistance of the Σ11 (441)/(-2-25)[1-10] asymmetric tilt boundary in cubic conductors"], "method": "Landauer transmission at zero bias between two semi-infinite perfect crystals, from plane-wave PAW DFT in our DFT code, in r²SCAN, PBEsol and LAK (the meta-GGA of Lebeda, Aschebrock and Kümmel), all on one structure. The junction's potential comes from a slab of 157 atoms, with about 15 Å or more of each crystal, k-points that span 38 Å or more, a Gaussian smearing of 0.1 eV and no search for lower electronic states. Each crystal's potential comes from a bulk run of its own. The plane waves fade out smoothly around 420 eV in r²SCAN, 330 eV in PBEsol and 570 eV in LAK. The conductance per area, G, is averaged over the electrons' energies at 300 K, with the atoms at rest, and is summed over 512 inequivalent k-points in r²SCAN, which the program refined. With G₁ and G₂ the perfect crystals' ballistic conductances, the specific resistance is 1/G − (1/G₁ + 1/G₂)/2, a formula that takes the arriving electrons' directions to be randomised. 1 fΩ m² is 10⁻¹⁵ Ω m². In r²SCAN, PBEsol and LAK we left out the program's second self-consistent run, at 300 K and on refined k-points.", "structure_found_by": "The clean boundary is flat, ordered and at 0 K. 7,001 trials on interatomic potentials, ranked by the learned potential PET-MAD, proposed its forms. r²SCAN relaxed the best in a periodic bicrystal, whose boundaries are about 14 Å apart, and this is the lowest that ended soundly, or the simplest that ties with it. It was then set between two perfect crystals at r²SCAN's lattice, which were held at the offset of that bicrystal's grains, and r²SCAN relaxed the 26 Å between them again, in a slab with about 7 Å or more of each.", "tests": "On 15 ordered grain boundaries in 11 conductors, 25 Å of each crystal in the slab changed the resistance by at most 0.5%. Relaxing a region about 10 Å thicker around each of those boundaries changed its resistance by at most 2%. As a second code, SIESTA with TBtrans repeated 200 of our smaller ordered boundaries in PBEsol, on the same structures and by the same formula. Of those, 95 had a guest, and 183 were drawn at random. It gave no result on 2 more. Our DFT code's whole resistance differed from SIESTA's by a median 1.3%, and by at most 20%.", "lab_check": "This method missed its lab check. As a share of what measured polycrystals show for each boundary crossed, which is itself uncertain by up to twofold, the median resistance of clean coincidence boundaries was about 90% in Al, 20% in Cu and 20% in Ni. Against less certain measurements it was about 50% in Au and 80% in Mo. Aluminium's coherent twin resisted 9 times as much as in its one measurement, in each of two programs. Earlier studies by this method missed too, as real boundaries in bulk metals resisted more than the calculated ones.", "doubts": ["Some of these results are doubtful; see the notes after them."], "results": {"r²SCAN": {"specific_resistance_fOhm_m2": 0.164, "conductance_per_fOhm_m2": 0.7729, "perfect_crystal's_ballistic_conductance_per_fOhm_m2": {"lower grain": 0.9, "upper grain": 0.87}, "percent_of_channels_reflected": {"lower grain": 14.1, "upper grain": 11.2}, "percent_that_must_reflect_for_want_of_a_channel_at_the_same_wavevector_of_this_cell": {"lower grain": 6.0, "upper grain": 3.0}, "program's_estimate_of_the_k_sum's_error_in_the_conductance_percent": 0.4}, "PBEsol": {"specific_resistance_fOhm_m2": 0.177, "conductance_per_fOhm_m2": 0.763, "perfect_crystal's_ballistic_conductance_per_fOhm_m2": {"lower grain": 0.896, "upper grain": 0.868}, "percent_of_channels_reflected": {"lower grain": 14.9, "upper grain": 12.1}, "percent_that_must_reflect_for_want_of_a_channel_at_the_same_wavevector_of_this_cell": {"lower grain": 6.0, "upper grain": 3.0}, "program's_estimate_of_the_k_sum's_error_in_the_conductance_percent": 0.5}, "LAK": {"specific_resistance_fOhm_m2": 0.159, "conductance_per_fOhm_m2": 0.7757, "perfect_crystal's_ballistic_conductance_per_fOhm_m2": {"lower grain": 0.9, "upper grain": 0.87}, "percent_of_channels_reflected": {"lower grain": 13.8, "upper grain": 10.9}, "percent_that_must_reflect_for_want_of_a_channel_at_the_same_wavevector_of_this_cell": {"lower grain": 6.0, "upper grain": 3.0}, "program's_estimate_of_the_k_sum's_error_in_the_conductance_percent": 0.3}}, "range_across_methods_as_percent_of_their_mean": 10.6, "resistivity_that_one_such_boundary_across_a_line_every_10_nm_would_add_uOhm_cm": {"r²SCAN": 1.64, "PBEsol": 1.77, "LAK": 1.59}, "copper_calculated_likewise": {"boundary": "Σ11 (441)/(-2-25)[1-10] asymmetric tilt boundary", "specific_resistance_fOhm_m2": {"r²SCAN": 0.163, "PBEsol": 0.16, "LAK": 0.169}, "this_boundary's_over_that": {"r²SCAN": 1.0, "PBEsol": 1.1, "LAK": 0.94}}, "the_boundary": {"about": "In r²SCAN, for the clean boundary in the periodic bicrystal. A bond joins atoms within 3.5 Å. An atom is disturbed if its neighbours lie, as a root mean square, over a tenth of the shortest bond from their places in either grain. The grains are distorted even in their middles, so the bicrystal's two boundaries interact. ", "lattice_constants_A": [4.105, 4.105, 4.105], "energy_J_m2": 0.423, "excess_volume_A3_per_A2": 0.21, "repeat's_area_A2": 48.4, "the_boundary's_plane_is": "no mirror or glide plane", "disturbed_atoms_per_nm2": 33.1, "net_bonds_missing_per_nm2": 10.3, "shortest_distances_A": {"bicrystal": {"Ag–Ag": 2.69}, "bulk": {"Ag–Ag": 2.9}}}, "its_electrons": {"method": "r²SCAN", "percent_reflected_at_0.15_eV_below_the_Fermi_level_at_it_and_0.15_eV_above": [11, 13, 14], "least_and_most_Bader_charge_e": {"between_the_crystals": {"Ag": [-0.02, 0.01]}, "in_the_lower_crystal": {"Ag": 0.0}}}, "structure": {"repeat_in_the_plane_A": [[2.9027, 0.0, 0.0], [0.0, 16.6748, 0.0]], "lower_crystal": {"fills_the_heights_below_A": 2.048, "vectors_A": [[-2.9027, 0.0, 0.0], [0.0, -16.6748, 0.0], [1.4514, 6.3162, 0.3573]], "atoms_A": [["Ag", 1.451, 8.337, 8.301]]}, "atoms_between_A": [["Ag", 0.0, 0.999, 2.222], ["Ag", 1.451, 7.339, 2.572], ["Ag", 0.0, 13.625, 2.947], ["Ag", 1.451, 3.281, 3.279], ["Ag", 0.0, 9.611, 3.66], ["Ag", 1.451, 15.881, 4.016], ["Ag", 0.0, 5.582, 4.35], ["Ag", 1.451, 11.855, 4.754], ["Ag", 0.0, 1.489, 5.054], ["Ag", 1.451, 7.865, 5.434], ["Ag", 0.0, 14.095, 5.824], ["Ag", 1.451, 3.792, 6.086], ["Ag", 0.0, 10.109, 6.561], ["Ag", 1.451, 16.375, 6.855], ["Ag", 0.0, 6.116, 7.192], ["Ag", 1.451, 12.323, 7.667], ["Ag", 0.0, 1.978, 7.864], ["Ag", 1.451, 8.384, 8.34], ["Ag", 1.451, 4.283, 8.846], ["Ag", 0.0, 14.616, 8.665], ["Ag", 0.0, 10.56, 9.538], ["Ag", 1.451, 0.209, 9.704], ["Ag", 0.0, 6.644, 10.048], ["Ag", 0.0, 2.45, 10.681], ["Ag", 1.451, 12.907, 10.505], ["Ag", 1.451, 4.671, 11.544], ["Ag", 1.451, 8.813, 11.473], ["Ag", 0.0, 15.197, 11.518], ["Ag", 0.0, 11.223, 12.342], ["Ag", 1.451, 0.968, 12.633], ["Ag", 0.0, 6.662, 12.933], ["Ag", 1.451, 13.421, 13.443], ["Ag", 1.451, 4.337, 14.195], ["Ag", 0.0, 9.175, 14.154], ["Ag", 0.0, 15.721, 14.225], ["Ag", 0.0, 2.025, 14.958], ["Ag", 0.0, 11.795, 15.347], ["Ag", 1.451, 6.994, 15.397], ["Ag", 0.0, 4.772, 16.56], ["Ag", 1.451, 16.667, 16.377], ["Ag", 1.451, 9.593, 16.638], ["Ag", 0.0, 14.266, 16.805], ["Ag", 1.451, 2.541, 17.536], ["Ag", 0.0, 7.356, 17.856], ["Ag", 1.451, 12.094, 17.972], ["Ag", 0.0, 0.286, 18.729], ["Ag", 1.451, 5.094, 18.993], ["Ag", 0.0, 9.877, 19.177], ["Ag", 1.451, 14.608, 19.419], ["Ag", 0.0, 2.824, 20.038], ["Ag", 1.451, 7.628, 20.345], ["Ag", 0.0, 12.384, 20.547], ["Ag", 1.451, 0.524, 21.128], ["Ag", 0.0, 5.35, 21.456], ["Ag", 1.451, 10.144, 21.701], ["Ag", 0.0, 14.891, 21.994], ["Ag", 1.451, 3.062, 22.518], ["Ag", 0.0, 7.877, 22.836], ["Ag", 1.451, 12.649, 23.097], ["Ag", 0.0, 0.765, 23.57], ["Ag", 1.451, 5.593, 23.929], ["Ag", 0.0, 10.392, 24.218], ["Ag", 1.451, 15.155, 24.543], ["Ag", 0.0, 3.303, 24.994], ["Ag", 1.451, 8.12, 25.327], ["Ag", 0.0, 12.9, 25.63], ["Ag", 1.451, 1.013, 26.039], ["Ag", 0.0, 5.835, 26.402], ["Ag", 1.451, 10.636, 26.729], ["Ag", 0.0, 15.412, 27.075], ["Ag", 1.451, 3.549, 27.471], ["Ag", 0.0, 8.359, 27.822], ["Ag", 1.451, 13.149, 28.155]], "upper_crystal": {"fills_the_heights_above_A": 28.345, "vectors_A": [[2.9027, 0.0, 0.0], [0.0, 16.6748, 0.0], [-1.4514, 4.8003, 0.3573]], "atoms_A": [["Ag", 0.0, -1.761, 22.093]]}}, "notes_on_the_results": {"doubts": ["A lower candidate was set aside, since its grains had distorted to their middles or its relaxation hadn't ended.", "The bicrystal in which it was searched was distorted even in its grains' middles, so thicker grains may have another form."]}, "run_times": ["r²SCAN relaxation between two leads, in our DFT code (113 atoms): 225 s on 32 vCPUs (AMD EPYC).", "r²SCAN transmission in our DFT code (157 atoms): 147 s on one H100.", "PBEsol transmission in our DFT code (157 atoms): 129 s on one H100.", "LAK transmission in our DFT code (157 atoms): 192 s on one H100."]}